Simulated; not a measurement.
{"formula": "CaTiSiO5", "space_group": "C2/c", "property": "relaxed structure and ground state", "method": {"name": "LAK", "program": "VASP 6.6.1", "in_general": "The crystal is relaxed with density functional theory in VASP, a plane-wave PAW code, using LAK, a meta-GGA functional, with spin. DFT starts from a learned potential's guess (PET-MAD or PET-OMat) where that lies near the starting structure, and from the starting structure too where the guess goes far. A few collinear magnetic orders are tried wherever a moment survives, and the relaxation keeps the starting symmetry unless such an order lowers it. All this is at 0 K, for perfectly ordered crystals, without zero-point energy, spin–orbit coupling, a Hubbard U or long-range dispersion forces. VASP gives the energies, forces and stresses, and our own optimiser moves the atoms and the cell, with the stress corrected for the finite cutoff."}, "structure": {"cell": {"a": 6.608, "b": 8.74, "c": 7.064, "beta": 113.88}, "sites": [["Ca", "4e", 0, 0.3294, 0.25], ["Ti", "4a", 0, 0, 0], ["Si", "4e", 0, 0.6802, 0.25], ["O", "4e", 0, 0.0704, 0.25], ["O", "8f", 0.0999, 0.2135, 0.617], ["O", "8f", 0.1847, 0.4357, 0.9087]], "relaxed_in": "LAK", "starting_structure": "a calculated one from the Materials Project", "before_relaxation": {"space_group": "C2/c", "cell": {"a": 6.637, "b": 8.791, "c": 7.118, "beta": 113.81}, "sites": [["Ca", "4e", 0, 0.3293, 0.25], ["Ti", "4a", 0, 0, 0], ["Si", "4e", 0, 0.6809, 0.25], ["O", "4e", 0, 0.0692, 0.25], ["O", "8f", 0.1004, 0.2129, 0.6161], ["O", "8f", 0.1856, 0.4358, 0.9088]]}}, "values": {"volume_Å3_per_atom": 11.66, "density_g_per_cm3": 3.49, "formation_energy_eV_per_atom": -3.337, "band_gap_eV": 3.5, "least_direct_gap_eV": 3.61, "magnetic_order": "none"}, "measured": ["Measured at 298 K, in space group P2_1/c: a = 6.562 Å, b = 8.714 Å, c = 7.068 Å and β = 113.82° (Taylor and Brown, American Mineralogist 61, 435, 1976; COD 9000509). The relaxed volume is 0.9% larger. The relaxed crystal is more symmetric than the measured one: its cell's shape differs by strains of up to 0.4%, and its atoms are displaced by up to 0.10 Å. The measured crystal has twice as many atoms in its primitive cell."], "notes_on_the_results": {"notes": ["Relaxed CaTiSiO₅: space group C2/c, 16 atoms in the primitive cell, 11.66 Å³ per atom, 3.49 g/cm³", "Neighbours: Ca has 9 O (7 at 2.26 to 2.61 and 2 at 3.25 Å) and 1 Si at 3.07 Å [2 more O at 3.59 Å]. Ti has 6 O (2 at 1.87, 2 at 2.00 and 2 at 2.04 Å) [TiO₆ octahedron]. Si has 4 O (2 at 1.63 and 2 at 1.64 Å) [SiO₄ tetrahedron, angles 103 to 113°]. O1 has 2 Ti at 1.87 Å (142° apart) and 1 Ca at 2.26 Å. O2 has 1 Si at 1.64 Å, 1 Ti at 2.04 Å (Si–O–Ti 128°) and 2 Ca at 2.45 and 2.61 Å. O3 has 1 Si at 1.63 Å, 1 Ti at 2.00 Å (Si–O–Ti 142°) and 2 Ca at 2.42 and 3.25 Å. The shortest Ti–Si distance is 3.31 Å, Ca–Ti 3.38 Å, Ti–Ti 3.53 Å, Si–Si 3.93 Å and Ca–Ca 3.98 Å.", "Formation energy: −3.337 eV per atom, from fcc Ca (space group Fm-3m), ω-Ti (space group P6/mmm, ferrimagnetic in LAK, unlike the real metal; LAK puts this form 16 meV per atom lower than hcp Ti), Si (space group Fd-3m) and O₂ molecules.", "Magnetism: no moments survive from a start with parallel spins.", "Band gap (LAK): 3.50 eV, indirect, from a point near k = (0.38, 0, −0.22) to Γ. The least direct gap is 3.61 eV, at a point near k = (0.21, 0, −0.04). Here k is in the reciprocal axes of the conventional cell."]}, "run_times": {"this_calculation": ["The learned potential PET-MAD, first guess at the structure, which DFT may not use (16 atoms): 13 s on 4 vCPUs (AMD EPYC).", "VASP, LAK single point (16 atoms, 30 k-points, spin-polarised, light settings): 3.5 min on 4 vCPUs (AMD EPYC).", "VASP, LAK single point (16 atoms, 120 k-points): 2.3 min on 16 vCPUs (Intel Xeon).", "The learned potential PET-OMat, finite-difference Hessian to precondition DFT's relaxation (16 atoms): 12 s on 4 vCPUs (AMD EPYC).", "VASP, LAK relaxation (16 atoms, 30 k-points, 3 steps): 2.3 min on 16 vCPUs (Intel Xeon).", "VASP, LAK single point with band energies (16 atoms, 48 k-points, bands at 168 k-points): 7.5 min on 16 vCPUs (Intel Xeon).", "Together these used 3.5 vCPU-hours."]}}